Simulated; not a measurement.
{"formula": "SrPd2Bi", "space_group": "Pna2_1", "property": "relaxed structure and formation energy", "method": {"name": "r²SCAN", "program": "dft", "known_error": "On compounds other than oxides and halides in our tests, it missed measured formation enthalpies by 0.06 eV per atom and volumes by 1.6% on average. Its competing phases and elements may have used any of our builds. Put on one zero, their energies agreed within 0.13 meV per atom in nine of ten, but about one magnetic run in fifty ended in another state."}, "notes": ["A learned potential took the relaxation's first steps, and DFT finished it. No distortion of lower symmetry was looked for, except any that an order of spins or orbitals brings, so the crystal may be unstable against one.", "The values with spin–orbit coupling rest on a further run, with no atom moved. All the others leave it out. In our tests on four compounds of Pb, formation energies lay 0.12 eV per atom below measured enthalpies on average without the coupling, and 0.03 below with it.", "The hull is built from a list of measured and predicted phases of these elements, in the same method. Most of those were relaxed by a learned potential and then loosely by DFT, which in a few left the potential's cell as it was.", "In our tests the cohesive energies of 22 transition metals missed by 0.4 eV per atom on average, and a compound carries its elements' errors in proportion.", "Without spin–orbit coupling, which lowers free atoms of Tl, Pb, Bi and Po, the cohesive energy is too high.", "The states at the Fermi level are averaged over about 0.1 eV.", "A label such as Pd1 counts that element's sites, in the structure's order.", "The formation energy is relative to fcc Sr (ferromagnetic in r²SCAN, unlike the real metal; the moments lower that metal by about 8 meV per Sr atom), fcc Pd (ferromagnetic in r²SCAN, unlike the real metal; the moments lower that metal by about 10 meV per Pd atom) and rhombohedral Bi."], "caution": "Some of these results are doubtful; see the notes after them.", "values": {"formation_energy_eV_per_atom": -0.682, "energy_above_hull_meV_per_atom": 0, "cohesive_energy_eV_per_atom": 3.75, "band_gap_eV": 0.0, "states_at_fermi_level_per_eV_per_atom": 0.27, "unenhanced_sommerfeld_coefficient_mJ_per_K2_per_mol_of_atoms": 0.63, "density_g_per_cm3": 8.98, "volume_Å3_per_atom": 23.56, "magnetic_order": "none", "formation_energy_with_spin_orbit_eV_per_atom": -0.647, "band_gap_with_spin_orbit_eV": 0.0, "states_at_fermi_level_with_spin_orbit_per_eV_per_atom": 0.26, "dimensions_of_bonding": 3, "is_polar": true, "nearest_neighbours_Å": {"Pd–Bi": 2.73, "Sr–Pd": 3.16}, "neighbours": {"Sr": "9 Pd at 3.16 to 3.91 Å and 4 Bi (2 at 3.49, 1 at 3.51 and 1 at 3.54 Å) [1 more Bi at 4.06 Å]", "Pd1": "3 Bi (1 at 2.73, 1 at 2.77 and 1 at 2.81 Å), 3 Pd (1 at 2.87, 1 at 2.93 and 1 at 2.95 Å) and 5 Sr at 3.16 to 3.91 Å", "Pd2": "3 Bi (1 at 2.80, 1 at 2.81 and 1 at 2.91 Å), 3 Pd (1 at 2.87, 1 at 2.93 and 1 at 2.95 Å) and 4 Sr (2 at 3.19 and 2 at 3.33 Å)", "Bi": "6 Pd at 2.73 to 2.91 Å and 4 Sr (2 at 3.49, 1 at 3.51 and 1 at 3.54 Å) [1 more Sr at 4.06 Å]"}, "lowest_mixture_of_other_formulas": [{"formula": "SrPdBi", "space_group": "Pnma", "share_of_atoms": 0.5, "formation_energy_eV_per_atom": -0.827, "structure_is_by_analogy": true}, {"formula": "Sr2Pd9Bi3", "space_group": "Cmcm", "share_of_atoms": 0.389, "formation_energy_eV_per_atom": -0.481, "structure_is_from": "Alexandria"}, {"formula": "SrPd3", "space_group": "R-3m", "share_of_atoms": 0.111, "formation_energy_eV_per_atom": -0.54, "structure_is_from": "Alexandria"}], "energy_above_that_mixture_meV_per_atom": -22}, "structure": {"cell": {"a": 7.822, "b": 6.532, "c": 7.378}, "sites": [["Sr", "4a", -0.0101, 0.1506, 0], ["Pd", "4a", 0.1435, 0.6419, 0.1401], ["Pd", "4a", 0.1806, 0.5155, 0.7588], ["Bi", "4a", 0.1439, 0.3491, 0.411]], "relaxed_in": "r²SCAN", "before_relaxation": {"source": "a guess, made by putting other elements into another crystal's structure, and relaxing or resizing it with learned potentials", "space_group": "Pna2_1", "cell": {"a": 7.831, "b": 6.657, "c": 7.245}, "sites": [["Sr", "4a", 0.0068, 0.1604, 0], ["Pd", "4a", 0.1593, 0.6214, 0.164], ["Pd", "4a", 0.1804, 0.5209, 0.7757], ["Bi", "4a", 0.1343, 0.3396, 0.4368]]}}, "notes_on_the_results": {"notes": ["Learned potentials relaxed some other structures of this formula and put them higher, and DFT didn't calculate them, so one may still be lower.", "No lower state came from starting with parallel spins.", "It has no gap, as the valence and conduction bands overlap, by at least 0.47 eV.", "With spin–orbit coupling it has no gap, as the valence and conduction bands overlap by at least 0.26 eV. Without it there is none, as they overlap by at least 0.47 eV. The two overlaps come from different k-points, so a change in them needn't all be the coupling's."]}, "run_times": {"relaxation_and_ground_state": ["The learned potential PET-MAD, first guess at the structure, which DFT may not use (16 atoms): 13 s on 4 vCPUs (AMD EPYC).", "r²SCAN single point, 2 runs (16 atoms): 26 s (96 k-points, light settings) and 61 s (36 k-points, spin-polarised) on 4 vCPUs (Intel Xeon).", "r²SCAN single point, 3 runs (16 atoms): from 19 s to 30 s (both of those: 96 k-points, spin-polarised, light settings) on 16 vCPUs (Intel Xeon), summing to 74 s.", "r²SCAN relaxation (16 atoms, 120 k-points, 7 steps): 72 s on 16 vCPUs (Intel Xeon).", "r²SCAN single point with band energies, 4 runs (16 atoms, 120 k-points): from 23 s (bands at 31 k-points) to 71 s (bands at 138 k-points) on 16 vCPUs (Intel Xeon), summing to 3.3 min.", "r²SCAN single point with density of states (16 atoms, 54 k-points, 432-point k-mesh for the density of states): 42 s on 16 vCPUs (Intel Xeon).", "r²SCAN+SOC single point with density of states (16 atoms, 54 k-points, 432-point k-mesh for the density of states): 3.5 min on 16 vCPUs (Intel Xeon).", "r²SCAN+SOC single point with band energies (16 atoms, 54 k-points, bands at 14 k-points): 78 s on 16 vCPUs (Intel Xeon).", "Together these used 3.1 vCPU-hours."]}}